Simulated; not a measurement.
{"formula": "BaMg2OsH8", "space_group": "P4_2/mmc", "property": "surface energy and band edges", "of": {"face": "(1 0 1)", "terminations": ["2 H (out of 6 H), with H at 0.39 Å, half a plane of Mg at 0.60 Å and OsH at 1.10 Å beneath it as cut", "half a plane of Mg, with 4 H (out of 6 H) at 0.64 Å and H at 1.05 Å beneath it as cut"]}, "method": {"name": "r²SCAN on a slab", "program": "dft"}, "notes": ["The cut isn't flat, but goes round some atoms.", "The cut breaks 10.2 Mg–H (1.95 to 2.12 Å) and 6.8 Ba–H (2.68 to 2.78 Å) bonds per nm², besides 6.8 Ba–H (3.22 Å) and 3.4 Mg–H (2.53 Å) contacts, for the two new faces together.", "The slab's two sides differ, so its energy and stress are their means, and any pair of numbers is in the order of the terminations.", "The slab is bare and stoichiometric. A learned potential (PET-OMat) chose its cut.", "The values leave out spin–orbit coupling.", "The remaining notes are on the crystal's structure and ground state.", "The gap in r²SCAN is typically 20 to 30% too narrow, by our tests."], "caution": "Some of these results are doubtful; see the notes after them.", "values": {"mean_surface_energy_J_per_m2": null, "ionisation_energy_eV": null, "electron_affinity_eV": null}, "structure": {"cell": {"a": 4.964, "c": 10.809}, "sites": [["Ba", "2c", 0, 0.5, 0], ["Mg", "4i", 0, 0.5, 0.3604], ["Os", "2e", 0, 0, 0.25], ["H", "4g", 0, 0, 0.0936], ["H", "4k", 0.2498, 0.5, 0.5], ["H", "8n", 0.2436, 0.2436, 0.25]], "relaxed_in": "r²SCAN", "starting_structure": "a measured one from the Crystallography Open Database", "slab": {"atoms": 120, "thickness_A": 22.6, "surface_cell": {"a": 4.96, "b": 11.89, "gamma": 90.0}}}, "ground_state": {"method": "r²SCAN", "program": "dft", "energy_above_hull_meV_per_atom": 0, "magnetic_order": "none"}, "notes_on_the_results": {"notes": ["As cut, the slab has an electric field inside, from a polar cut or from charge that passes between its sides, and it wasn't relaxed. Another termination of this face needn't have one. Such a field tilts a slab's levels, and makes its energy depend on its thickness. So its figures are unreliable, and none is given as a value."], "on_the_method": {"known_error": "None applies, since it gives no value."}}, "run_times": {"this_property": ["The learned potential PET-OMat, first guess at the structure, which DFT may not use (24 atoms): 10 s on 4 vCPUs (AMD EPYC).", "The learned potential PET-OMat, screening and relaxations of candidate slabs, 3 runs (at most 128 atoms): from 1.8 min (1 face) to 8.4 min (12 faces) on 16 vCPUs, summing to 13 min.", "r²SCAN relaxation in a fixed cell, 6 runs (8 k-points, cell with vacuum): from 19 s (48 atoms, 6 steps) to 95 s (120 atoms, 8 steps) on 16 vCPUs (AMD EPYC), summing to 4.7 min.", "r²SCAN single point, 16 runs: from 8 s (48 atoms, 45 k-points) to 3.2 min (120 atoms, 44 k-points, cell with vacuum) on 16 vCPUs, summing to 14 min.", "r²SCAN single point, 3 runs: from 14 s (24 atoms, 70 k-points) to 46 s (48 atoms, 6 k-points, cell with vacuum) on 4 vCPUs, summing to 98 s.", "r²SCAN single point with band energies, 3 runs (cell with vacuum): from 41 s (96 atoms, 15 k-points, bands at 18 k-points) to 2.4 min (120 atoms, 10 k-points, bands at 18 k-points) on 16 vCPUs (AMD EPYC), summing to 4.4 min.", "r²SCAN single point with band energies, 2 runs (24 atoms, bands at 1 k-point): 9 s (36 k-points) and 26 s (75 k-points) on 4 vCPUs.", "HSE06 single point with band energies (24 atoms, 75 k-points, bands at 5 k-points): 24 s on 16 vCPUs (AMD EPYC).", "HSE06 single point, 3 runs (cell with vacuum): from 35 s (48 atoms, 6 k-points) to 89 s (72 atoms, 6 k-points) on 16 vCPUs (AMD EPYC), summing to 3.3 min.", "Together these used 11 vCPU-hours.", "These runs were for 5 cuts of its faces together."]}}